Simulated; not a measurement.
{"formula": "Bi2In3O8", "space_group": "C2/m", "property": "electric field gradients and quadrupole couplings", "method": {"name": "r²SCAN", "program": "dft", "known_error": "In our tests on 74 crystals, none a known magnet or with a U, 83 quadrupole couplings lay typically 10% from the measured ones, but small ones can be far off, and in four salts with nearly degenerate d orbitals Fe's Mössbauer splittings were mostly 1.6 to 3 times too large."}, "notes": ["The gradients are for atoms at rest. Vzz is the tensor's principal value of largest size. A coupling is the size of eQVzz/h, for the isotope's tabulated quadrupole moment Q (Stone, IAEA, INDC(NDS)-0833, 2021, and for Bi arXiv:2503.19488). A site's number counts its element's sites in the structure's order. The gradients are calculated with harder PAW data than usual, which can change the gradients at elements other than Bi by about a tenth.", "Spin–orbit coupling is left out, which can move the gradients at and beside Bi and In. In our tests it moved some heavy elements' by next to nothing, and Bi's in Bi₂Se₃ by over half.", "The gradients are those of the magnetic state, whose order, uneven filling of the orbitals or slight distortion can give a site a gradient or an asymmetry that the structure's symmetry forbids. Where it makes a site's atoms differ, the largest is given. An NQR line leaves out the hyperfine field of that order, which would split it.", "The remaining notes are on the crystal's structure and ground state.", "Without a U, r²SCAN can turn an insulating oxide or halide with moments into a metal.", "r²SCAN can give a metal moments that are too large, or that the real one lacks, and can choose the wrong order."], "caution": "Some of these results are doubtful; see the notes after them.", "values": {"sites": {"Bi": {"Vzz_1e21_V_per_m2": -8.49, "asymmetry": 0.39, "Vzz_axis": "towards a neighbouring O", "isotope": "209Bi", "quadrupole_coupling_size_MHz": 86.6, "highest_NQR_line_MHz": 14.2}, "In1": {"Vzz_1e21_V_per_m2": -3.25, "asymmetry": 0.14, "isotope": "115In", "quadrupole_coupling_size_MHz": 60.8, "highest_NQR_line_MHz": 10.1}, "In2": {"Vzz_1e21_V_per_m2": -4.14, "asymmetry": 0.86, "isotope": "115In", "quadrupole_coupling_size_MHz": 77.3, "highest_NQR_line_MHz": 12.1}, "O1": {"Vzz_1e21_V_per_m2": 4.49, "asymmetry": 0.93, "isotope": "17O", "quadrupole_coupling_size_MHz": 2.78, "highest_NQR_line_MHz": 0.743}, "O2": {"Vzz_1e21_V_per_m2": -8.36, "asymmetry": 0.91, "isotope": "17O", "quadrupole_coupling_size_MHz": 5.17, "highest_NQR_line_MHz": 1.39}, "O3": {"Vzz_1e21_V_per_m2": 5.37, "asymmetry": 0.57, "isotope": "17O", "quadrupole_coupling_size_MHz": 3.32, "highest_NQR_line_MHz": 0.943}}}, "structure": {"cell": {"a": 11.556, "b": 6.495, "c": 5.45, "beta": 112.24}, "sites": [["Bi", "4i", 0.2865, 0, 0.835], ["In", "2a", 0, 0, 0], ["In", "4h", 0, 0.259, 0.5], ["O", "4i", 0.1056, 0, 0.4276], ["O", "4i", 0.396, 0, 0.5878], ["O", "8j", 0.1193, 0.2273, 0.9176]], "relaxed_in": "r²SCAN", "starting_structure": "a calculated one from the Alexandria database"}, "ground_state": {"method": "r²SCAN", "program": "dft", "energy_above_hull_meV_per_atom": 101, "magnetic_order": "ferromagnetic", "kind_of_order_is_decided_in_this_method": false}, "notes_on_the_results": {"notes": ["By Löwdin's projections, Bi's p orbital along the axis of Vzz holds 0.52 electrons, and the two across it 0.51 each on average. These counts move charge from anions to cations, so they compare only between sites with like neighbours, and to about 0.03 electron. In our tests an imbalance of under 0.2 electron followed the gradient poorly.", "At In1, In2, O1, O2 and O3, a coarser mesh of k-points may change the gradient by up to a quarter, or by 0.04 × 10²¹ V/m² where it is small.", "Where the asymmetry is near 1, Vzz's sign and axis say little.", "The remaining notes are on the crystal's structure and ground state.", "The magnetic order is undecided, since no order with opposed spins was tried.", "By the formula's charges, its Bi has a partly filled s shell, so in the real crystal those ions may split into two valences, and have no moments. In our tests the lowest forms of BaBiO₃, SrBiO₃ and BiO₂ had two Bi sites and no moments."]}, "run_times": {"this_property": ["r²SCAN single point with electric field gradients, 2 runs (13 atoms, spin-polarised, 800 eV cutoff): 1.9 min (512 k-points) and 3.5 min (1,000 k-points) on 16 vCPUs (AMD EPYC).", "r²SCAN single point (13 atoms, 512 k-points, spin-polarised): 56 s on 16 vCPUs (AMD EPYC).", "Together these used 1.7 vCPU-hours."]}}